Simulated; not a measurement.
{"material": "amorphous La₀.₇Ta₀.₃O₁.₈ on GaN", "family": "amorphous insulators on GaN and silicon carbide", "design": {"channel": "GaN", "host": "La", "guest": "Ta", "share": 0.3, "nitrogen": 0}, "what": "one periodic stack of amorphous La₀.₇Ta₀.₃O₁.₈ and GaN(0001), with two interfaces", "formula": "Ga120La25Ta11H18N120O74", "method": "Quenched from the melt with the learned potential PET-MAD, and partly relaxed in r²SCAN with the channel's inner planes held. The barriers use this stack's line-up, HSE06 edges for the channel, and dielectric-dependent PBE0 edges for the vibrating glass. The channel is two mirrored halves, whose backs are capped with hydrogen and face each other across a gap.", "check_against_measurements": {"summary": "Barriers for holes were compared with 18 photoemission values from three groups, mostly of simple oxides on GaN. A change of insulator within one group's values was 0.63 eV off, against 1.03 eV for predicting no change, but among the metal oxides alone it was hardly better than predicting no change. Barriers for electrons failed the same check (1.6 eV off, no better than no change), and oxynitrides, the interface's own dipole and the other properties are unchecked.", "properties": {"barrier for holes": {"bar": "missed, with an error in a change of 0.63 eV, where 0.5 was allowed and predicting no change gives 1.03", "least_change_taken_as_resolved": "0.65 eV"}}, "failed": {"barrier for electrons": "an error in a change of 1.63 eV, against a bar of 0.50 and 1.60 for predicting no change"}}, "known_limit": "Against 12 measured cases on GaN and SiC, ten of this method's conduction edges were within about 0.8 eV, as often high as low. MgO's was about 3 eV too low, and that of an oxide of Al and Ti 1.5 eV too high. So a change in the barrier for electrons between insulators was no better than predicting none.", "caveats": ["By our own rule, a cell is partly crystallised if its cations' strongest Bragg peak is over half a perfect crystal's. Glassy ones have 0.15 to 0.4 of it, and some lie between.", "The hybrid's gaps of these glasses can miss those of real films by about 2 eV either way. Silica's is 9.9 eV against a measured 8.9 (Afanas'ev and Stesmans, 2000), and MgO's barriers on GaN are 2.3 eV for holes and 0.1 for electrons, against a measured 1.2 and 2.8 (Supardan and colleagues, 2019)."], "against_photoemission": "This very pair wasn't compared. In the check's La₂O₃ on GaN, the barrier for holes is 0.97 eV below one group's measured value. This design may miss by another amount.", "quench_ps": 13.8, "partly_crystallised": false, "strongest_bragg_peak_of_the_cations": 0.304, "barriers_ev": {"electrons": 2.001, "holes": 0.515}, "r2scan_gap_at_one_k_point_ev": 1.844, "largest_force_left_ev_angstrom": 0.172, "structure_from_learned_potential": {"lattice_angstrom": [[9.567, 5.524, 0.0], [-9.567, 5.524, 0.0], [0.0, 0.0, 47.076]], "sites_fractional": [["Ga", 0.0082, 0.5011, 0.5996], ["Ga", 0.1711, 0.8401, 0.5975], ["Ga", 0.0029, 0.0056, 0.5982], ["Ga", 0.1731, 0.339, 0.5972], ["Ga", 0.3325, 0.6703, 0.5966], ["Ga", 0.3368, 0.1695, 0.5962], ["Ga", 0.5037, 0.5065, 0.5959], ["Ga", 0.6701, 0.8334, 0.5958], ["Ga", 0.4988, 0.0028, 0.5973], ["Ga", 0.6679, 0.3383, 0.584], ["Ga", 0.8403, 0.6711, 0.5958], ["Ga", 0.8351, 0.1686, 0.5964], ["N", 0.1652, 0.6702, 0.5833], ["N", 0.3363, 0.0038, 0.582], ["N", 0.1715, 0.1717, 0.5832], ["N", 0.3383, 0.5067, 0.5825], ["N", 0.5025, 0.8374, 0.5838], ["N", 0.5, 0.3386, 0.5812], ["N", 0.6727, 0.6682, 0.5819], ["N", 0.8335, 0.0018, 0.5827], ["N", 0.666, 0.168, 0.5818], ["N", 0.8414, 0.5033, 0.5834], ["N", 0.0038, 0.8383, 0.5835], ["N", 0.0035, 0.3354, 0.5833], ["Ga", 0.1665, 0.6675, 0.5416], ["Ga", 0.3336, 0.0001, 0.541], ["Ga", 0.1666, 0.1672, 0.5415], ["Ga", 0.3333, 0.5008, 0.541], ["Ga", 0.5001, 0.8334, 0.5415], ["Ga", 0.4959, 0.3335, 0.5393], ["Ga", 0.6673, 0.6669, 0.5407], ["Ga", 0.8338, 0.9999, 0.5412], ["Ga", 0.6664, 0.1628, 0.5397], ["Ga", 0.8389, 0.5044, 0.5399], ["Ga", 0.0016, 0.8354, 0.5415], ["Ga", 0.0009, 0.334, 0.5416], ["N", 0.0, 0.5, 0.5272], ["N", 0.1667, 0.8333, 0.5272], ["N", 0.0, 0.0, 0.5272], ["N", 0.1667, 0.3333, 0.5272], ["N", 0.3333, 0.6667, 0.5272], ["N", 0.3333, 0.1667, 0.5272], ["N", 0.5, 0.5, 0.5272], ["N", 0.6667, 0.8333, 0.5272], ["N", 0.5, 0.0, 0.5272], ["N", 0.6667, 0.3333, 0.5272], ["N", 0.8333, 0.6667, 0.5272], ["N", 0.8333, 0.1667, 0.5272], ["Ga", 0.0, 0.5, 0.4857], ["Ga", 0.1667, 0.8333, 0.4857], ["Ga", 0.0, 0.0, 0.4857], ["Ga", 0.1667, 0.3333, 0.4857], ["Ga", 0.3333, 0.6667, 0.4857], ["Ga", 0.3333, 0.1667, 0.4857], ["Ga", 0.5, 0.5, 0.4857], ["Ga", 0.6667, 0.8333, 0.4857], ["Ga", 0.5, 0.0, 0.4857], ["Ga", 0.6667, 0.3333, 0.4857], ["Ga", 0.8333, 0.6667, 0.4857], ["Ga", 0.8333, 0.1667, 0.4857], ["N", 0.1667, 0.6667, 0.4721], ["N", 0.3333, 1.0, 0.4721], ["N", 0.1667, 0.1667, 0.4721], ["N", 0.3333, 0.5, 0.4721], ["N", 0.5, 0.8333, 0.4721], ["N", 0.5, 0.3333, 0.4721], ["N", 0.6667, 0.6667, 0.4721], ["N", 0.8333, 1.0, 0.4721], ["N", 0.6667, 0.1667, 0.4721], ["N", 0.8333, 0.5, 0.4721], ["N", 0.0, 0.8333, 0.4721], ["N", 1.0, 0.3333, 0.4721], ["Ga", 0.1667, 0.6667, 0.4305], ["Ga", 0.3333, 1.0, 0.4305], ["Ga", 0.1667, 0.1667, 0.4305], ["Ga", 0.3333, 0.5, 0.4305], ["Ga", 0.5, 0.8333, 0.4305], ["Ga", 0.5, 0.3333, 0.4305], ["Ga", 0.6667, 0.6667, 0.4305], ["Ga", 0.8333, 1.0, 0.4305], ["Ga", 0.6667, 0.1667, 0.4305], ["Ga", 0.8333, 0.5, 0.4305], ["Ga", 0.0, 0.8333, 0.4305], ["Ga", 1.0, 0.3333, 0.4305], ["N", 0.0, 0.5, 0.4169], ["N", 0.1667, 0.8333, 0.4169], ["N", 0.0, 0.0, 0.4169], ["N", 0.1667, 0.3333, 0.4169], ["N", 0.3333, 0.6667, 0.4169], ["N", 0.3333, 0.1667, 0.4169], ["N", 0.5, 0.5, 0.4169], ["N", 0.6667, 0.8333, 0.4169], ["N", 0.5, 0.0, 0.4169], ["N", 0.6667, 0.3333, 0.4169], ["N", 0.8333, 0.6667, 0.4169], ["N", 0.8333, 0.1667, 0.4169], ["Ga", 0.0, 0.5, 0.3753], ["Ga", 0.1667, 0.8333, 0.3753], ["Ga", 0.0, 0.0, 0.3753], ["Ga", 0.1667, 0.3333, 0.3753], ["Ga", 0.3333, 0.6667, 0.3753], ["Ga", 0.3333, 0.1667, 0.3753], ["Ga", 0.5, 0.5, 0.3753], ["Ga", 0.6667, 0.8333, 0.3753], ["Ga", 0.5, 0.0, 0.3753], ["Ga", 0.6667, 0.3333, 0.3753], ["Ga", 0.8333, 0.6667, 0.3753], ["Ga", 0.8333, 0.1667, 0.3753], ["N", 0.1667, 0.6667, 0.3617], ["N", 0.3333, 1.0, 0.3617], ["N", 0.1667, 0.1667, 0.3617], ["N", 0.3333, 0.5, 0.3617], ["N", 0.5, 0.8333, 0.3617], ["N", 0.5, 0.3333, 0.3617], ["N", 0.6667, 0.6667, 0.3617], ["N", 0.8333, 1.0, 0.3617], ["N", 0.6667, 0.1667, 0.3617], ["N", 0.8333, 0.5, 0.3617], ["N", 0.0, 0.8333, 0.3617], ["N", 1.0, 0.3333, 0.3617], ["H", 0.3333, 1.0, 0.3401], ["H", 0.1667, 0.1667, 0.3401], ["H", 0.3333, 0.5, 0.3401], ["H", 0.5, 0.8333, 0.3401], ["H", 0.6667, 0.6667, 0.3401], ["H", 0.6667, 0.1667, 0.3401], ["H", 0.8333, 0.5, 0.3401], ["H", 0.0, 0.8333, 0.3401], ["H", 1.0, 0.3333, 0.3401], ["Ga", 0.0027, 0.4946, 0.9946], ["Ga", 0.1639, 0.8277, 0.9986], ["Ga", 0.0003, 0.997, 0.0023], ["Ga", 0.164, 0.3252, 0.9983], ["Ga", 0.333, 0.663, 0.0009], ["Ga", 0.3337, 0.1653, 0.002], ["Ga", 0.503, 0.4977, 0.001], ["Ga", 0.6669, 0.831, 0.001], ["Ga", 0.4947, 0.9937, 0.0004], ["Ga", 0.6666, 0.3315, 0.9998], ["Ga", 0.8314, 0.6609, 0.0097], ["Ga", 0.8387, 0.1604, 0.9986], ["N", 0.1635, 0.6614, 0.0123], ["N", 0.3292, 0.9954, 0.0134], ["N", 0.1671, 0.1639, 0.0143], ["N", 0.3324, 0.4935, 0.0126], ["N", 0.5, 0.8305, 0.0144], ["N", 0.5016, 0.3303, 0.0148], ["N", 0.6661, 0.6654, 0.0152], ["N", 0.8324, 0.9947, 0.0144], ["N", 0.6676, 0.1621, 0.0115], ["N", 0.8369, 0.4953, 0.0129], ["N", 0.9992, 0.8289, 0.0148], ["N", 0.0005, 0.3311, 0.0125], ["Ga", 0.1654, 0.6653, 0.0542], ["Ga", 0.3328, 0.9992, 0.0552], ["Ga", 0.1672, 0.1677, 0.0556], ["Ga", 0.3324, 0.4985, 0.0547], ["Ga", 0.4997, 0.8331, 0.0555], ["Ga", 0.5005, 0.333, 0.0557], ["Ga", 0.6645, 0.6668, 0.0568], ["Ga", 0.833, 1.0, 0.0556], ["Ga", 0.6672, 0.1655, 0.0543], ["Ga", 0.8346, 0.4964, 0.0557], ["Ga", 0.0025, 0.8351, 0.0565], ["Ga", 0.0004, 0.3335, 0.0541], ["N", 0.0, 0.5, 0.0688], ["N", 0.1667, 0.8333, 0.0688], ["N", 0.0, 0.0, 0.0688], ["N", 0.1667, 0.3333, 0.0688], ["N", 0.3333, 0.6667, 0.0688], ["N", 0.3333, 0.1667, 0.0688], ["N", 0.5, 0.5, 0.0688], ["N", 0.6667, 0.8333, 0.0688], ["N", 0.5, 0.0, 0.0688], ["N", 0.6667, 0.3333, 0.0688], ["N", 0.8333, 0.6667, 0.0688], ["N", 0.8333, 0.1667, 0.0688], ["Ga", 0.0, 0.5, 0.1103], ["Ga", 0.1667, 0.8333, 0.1103], ["Ga", 0.0, 0.0, 0.1103], ["Ga", 0.1667, 0.3333, 0.1103], ["Ga", 0.3333, 0.6667, 0.1103], ["Ga", 0.3333, 0.1667, 0.1103], ["Ga", 0.5, 0.5, 0.1103], ["Ga", 0.6667, 0.8333, 0.1103], ["Ga", 0.5, 0.0, 0.1103], ["Ga", 0.6667, 0.3333, 0.1103], ["Ga", 0.8333, 0.6667, 0.1103], ["Ga", 0.8333, 0.1667, 0.1103], ["N", 0.1667, 0.6667, 0.1239], ["N", 0.3333, 1.0, 0.1239], ["N", 0.1667, 0.1667, 0.1239], ["N", 0.3333, 0.5, 0.1239], ["N", 0.5, 0.8333, 0.1239], ["N", 0.5, 0.3333, 0.1239], ["N", 0.6667, 0.6667, 0.1239], ["N", 0.8333, 1.0, 0.1239], ["N", 0.6667, 0.1667, 0.1239], ["N", 0.8333, 0.5, 0.1239], ["N", 0.0, 0.8333, 0.1239], ["N", 1.0, 0.3333, 0.1239], ["Ga", 0.1667, 0.6667, 0.1655], ["Ga", 0.3333, 1.0, 0.1655], ["Ga", 0.1667, 0.1667, 0.1655], ["Ga", 0.3333, 0.5, 0.1655], ["Ga", 0.5, 0.8333, 0.1655], ["Ga", 0.5, 0.3333, 0.1655], ["Ga", 0.6667, 0.6667, 0.1655], ["Ga", 0.8333, 1.0, 0.1655], ["Ga", 0.6667, 0.1667, 0.1655], ["Ga", 0.8333, 0.5, 0.1655], ["Ga", 0.0, 0.8333, 0.1655], ["Ga", 1.0, 0.3333, 0.1655], ["N", 0.0, 0.5, 0.1791], ["N", 0.1667, 0.8333, 0.1791], ["N", 0.0, 0.0, 0.1791], ["N", 0.1667, 0.3333, 0.1791], ["N", 0.3333, 0.6667, 0.1791], ["N", 0.3333, 0.1667, 0.1791], ["N", 0.5, 0.5, 0.1791], ["N", 0.6667, 0.8333, 0.1791], ["N", 0.5, 0.0, 0.1791], ["N", 0.6667, 0.3333, 0.1791], ["N", 0.8333, 0.6667, 0.1791], ["N", 0.8333, 0.1667, 0.1791], ["Ga", 0.0, 0.5, 0.2207], ["Ga", 0.1667, 0.8333, 0.2207], ["Ga", 0.0, 0.0, 0.2207], ["Ga", 0.1667, 0.3333, 0.2207], ["Ga", 0.3333, 0.6667, 0.2207], ["Ga", 0.3333, 0.1667, 0.2207], ["Ga", 0.5, 0.5, 0.2207], ["Ga", 0.6667, 0.8333, 0.2207], ["Ga", 0.5, 0.0, 0.2207], ["Ga", 0.6667, 0.3333, 0.2207], ["Ga", 0.8333, 0.6667, 0.2207], ["Ga", 0.8333, 0.1667, 0.2207], ["N", 0.1667, 0.6667, 0.2343], ["N", 0.3333, 1.0, 0.2343], ["N", 0.1667, 0.1667, 0.2343], ["N", 0.3333, 0.5, 0.2343], ["N", 0.5, 0.8333, 0.2343], ["N", 0.5, 0.3333, 0.2343], ["N", 0.6667, 0.6667, 0.2343], ["N", 0.8333, 1.0, 0.2343], ["N", 0.6667, 0.1667, 0.2343], ["N", 0.8333, 0.5, 0.2343], ["N", 0.0, 0.8333, 0.2343], ["N", 1.0, 0.3333, 0.2343], ["H", 0.3333, 1.0, 0.2559], ["H", 0.1667, 0.1667, 0.2559], ["H", 0.3333, 0.5, 0.2559], ["H", 0.5, 0.8333, 0.2559], ["H", 0.6667, 0.6667, 0.2559], ["H", 0.6667, 0.1667, 0.2559], ["H", 0.8333, 0.5, 0.2559], ["H", 0.0, 0.8333, 0.2559], ["H", 1.0, 0.3333, 0.2559], ["O", 0.899, 0.3137, 0.752], ["O", 0.3878, 0.2816, 0.7908], ["O", 0.2019, 0.8859, 0.6356], ["La", 0.3621, 0.348, 0.6722], ["O", 0.1259, 0.5801, 0.6952], ["O", 0.3603, 0.0335, 0.743], ["O", 0.5068, 0.8196, 0.7419], ["O", 0.0042, 0.9871, 0.9637], ["O", 0.7777, 0.4719, 0.7438], ["O", 0.1846, 0.0196, 0.8238], ["Ta", 0.1845, 0.6429, 0.7969], ["La", 0.6747, 0.2754, 0.6493], ["O", 0.7847, 0.3118, 0.6899], ["O", 0.1975, 0.8114, 0.7831], ["La", 0.993, 0.3194, 0.8529], ["O", 0.648, 0.8093, 0.9617], ["La", 0.6637, 0.0462, 0.8141], ["La", 0.5114, 0.8297, 0.6659], ["O", 0.6522, 0.5043, 0.6822], ["O", 0.1955, 0.6989, 0.8379], ["O", 0.366, 0.9088, 0.6873], ["O", 0.3287, 0.3227, 0.7244], ["La", 0.3826, 0.6534, 0.8558], ["O", 0.9808, 0.24, 0.9087], ["Ta", 0.3284, 0.0226, 0.6607], ["La", 0.9354, 0.1262, 0.6669], ["O", 0.4107, 0.4553, 0.8382], ["O", 0.7133, 0.4725, 0.7955], ["O", 0.4208, 0.4, 0.914], ["La", 0.7738, 0.2463, 0.9297], ["O", 0.4249, 0.7271, 0.9092], ["O", 0.5553, 0.9732, 0.8601], ["La", 0.9857, 0.02, 0.8081], ["O", 0.203, 0.4625, 0.88], ["O", 0.196, 0.4836, 0.8151], ["Ta", 0.2751, 0.3609, 0.8045], ["O", 0.1499, 0.2415, 0.8351], ["O", 0.2172, 0.0735, 0.6826], ["O", 0.234, 0.5993, 0.7605], ["La", 0.7267, 0.9304, 0.8805], ["O", 0.532, 0.1483, 0.8286], ["La", 0.9254, 0.7791, 0.9371], ["O", 0.501, 0.0213, 0.637], ["Ta", 0.5476, 0.1539, 0.8686], ["O", 0.6274, 0.1906, 0.7724], ["Ta", 0.8017, 0.3602, 0.7784], ["O", 0.3804, 0.1887, 0.6346], ["La", 0.2539, 0.7836, 0.7294], ["O", 0.9897, 0.5452, 0.7912], ["O", 0.8383, 0.2874, 0.8126], ["Ta", 0.4978, 0.3359, 0.9412], ["O", 0.6872, 0.0058, 0.6973], ["O", 0.0002, 0.4764, 0.9557], ["La", 0.9087, 0.7018, 0.7731], ["O", 0.6599, 0.7953, 0.6347], ["O", 0.1303, 0.826, 0.9606], ["La", 0.1191, 0.3688, 0.7336], ["O", 0.1707, 0.1299, 0.915], ["O", 0.0227, 0.4957, 0.6391], ["O", 0.5279, 0.2102, 0.9158], ["O", 0.1532, 0.2971, 0.959], ["O", 0.4991, 0.1873, 0.682], ["La", 0.3112, 0.2678, 0.8735], ["La", 0.6046, 0.1349, 0.7189], ["La", 0.7834, 0.9079, 0.729], ["O", 0.3463, 0.0442, 0.8776], ["O", 0.1247, 0.3444, 0.685], ["O", 0.9749, 0.9327, 0.7631], ["O", 0.6976, 0.8855, 0.7868], ["O", 0.4566, 0.9534, 0.9614], ["O", 0.6689, 0.3435, 0.9606], ["O", 0.029, 0.7453, 0.7285], ["La", 0.8924, 0.5494, 0.6994], ["O", 0.9051, 0.7717, 0.8251], ["La", 0.1097, 0.8368, 0.8534], ["O", 0.7448, 0.2373, 0.8787], ["La", 0.2023, 0.4919, 0.9292], ["O", 0.7514, 0.7835, 0.6864], ["O", 0.349, 0.6687, 0.9622], ["La", 0.1714, 0.0759, 0.7309], ["O", 0.4258, 0.7665, 0.8037], ["Ta", 0.5131, 0.8337, 0.9419], ["O", 0.8068, 0.1769, 0.6344], ["O", 0.5503, 0.4995, 0.9637], ["La", 0.3647, 0.061, 0.7927], ["La", 0.2874, 0.9876, 0.9268], ["O", 0.5276, 0.5074, 0.635], ["O", 0.1971, 0.3713, 0.6358], ["La", 0.5383, 0.431, 0.7527], ["Ta", 0.0164, 0.1246, 0.9341], ["O", 0.6586, 0.676, 0.7556], ["O", 0.6207, 0.713, 0.8604], ["O", 0.1349, 0.2482, 0.7773], ["O", 0.3125, 0.6736, 0.6355], ["O", 0.6367, 0.9943, 0.9203], ["O", 0.9981, 0.0263, 0.6357], ["O", 0.4216, 0.5286, 0.7815], ["O", 0.3566, 0.1872, 0.9622], ["O", 0.3726, 0.5793, 0.6793], ["Ta", 0.5248, 0.7321, 0.7735], ["Ta", 0.6923, 0.6525, 0.6561], ["O", 0.855, 0.0732, 0.8421], ["O", 0.0713, 0.8175, 0.9034], ["O", 0.9867, 0.1078, 0.7174], ["O", 0.8391, 0.6549, 0.6363], ["Ta", 0.1859, 0.5165, 0.6615], ["La", 0.6532, 0.5404, 0.8381], ["O", 0.8895, 0.9465, 0.9151], ["O", 0.8635, 0.1427, 0.9604], ["O", 0.5511, 0.3323, 0.865]]}, "structure_after_r2scan": {"lattice_angstrom": [[9.567, 5.524, 0.0], [-9.567, 5.524, 0.0], [0.0, 0.0, 47.076]], "sites_fractional": [["Ga", 0.0053, 0.5007, 0.599], ["Ga", 0.1682, 0.8395, 0.5972], ["Ga", 0.9991, 0.0082, 0.5994], ["Ga", 0.1701, 0.3383, 0.597], ["Ga", 0.3313, 0.6709, 0.5973], ["Ga", 0.3328, 0.1673, 0.5958], ["Ga", 0.5024, 0.5057, 0.5959], ["Ga", 0.666, 0.8328, 0.5966], ["Ga", 0.4969, 0.003, 0.5979], ["Ga", 0.6669, 0.3376, 0.5842], ["Ga", 0.8393, 0.6763, 0.595], ["Ga", 0.8325, 0.169, 0.5961], ["N", 0.164, 0.67, 0.5832], ["N", 0.3344, 0.003, 0.5819], ["N", 0.169, 0.1718, 0.583], ["N", 0.3375, 0.5073, 0.5826], ["N", 0.4996, 0.8375, 0.5837], ["N", 0.4983, 0.3375, 0.5813], ["N", 0.6693, 0.6683, 0.5816], ["N", 0.8295, 0.0009, 0.5827], ["N", 0.663, 0.1671, 0.5811], ["N", 0.8391, 0.5051, 0.5833], ["N", 0.004, 0.8431, 0.583], ["N", 0.0019, 0.3358, 0.5828], ["Ga", 0.1667, 0.6677, 0.5418], ["Ga", 0.3336, 0.9999, 0.5412], ["Ga", 0.1658, 0.167, 0.5418], ["Ga", 0.3334, 0.5012, 0.5414], ["Ga", 0.4998, 0.8336, 0.5419], ["Ga", 0.4957, 0.3335, 0.5396], ["Ga", 0.6667, 0.6672, 0.5408], ["Ga", 0.8332, 0.9995, 0.5416], ["Ga", 0.6658, 0.1625, 0.5398], ["Ga", 0.8388, 0.5047, 0.5402], ["Ga", 0.0021, 0.8367, 0.5417], ["Ga", 0.0008, 0.3339, 0.5416], ["N", 0.0, 0.5, 0.5272], ["N", 0.1667, 0.8333, 0.5272], ["N", 0.0, 0.0, 0.5272], ["N", 0.1667, 0.3333, 0.5272], ["N", 0.3333, 0.6667, 0.5272], ["N", 0.3333, 0.1667, 0.5272], ["N", 0.5, 0.5, 0.5272], ["N", 0.6667, 0.8333, 0.5272], ["N", 0.5, 0.0, 0.5272], ["N", 0.6667, 0.3333, 0.5272], ["N", 0.8333, 0.6667, 0.5272], ["N", 0.8333, 0.1667, 0.5272], ["Ga", 0.0, 0.5, 0.4857], ["Ga", 0.1667, 0.8333, 0.4857], ["Ga", 0.0, 0.0, 0.4857], ["Ga", 0.1667, 0.3333, 0.4857], ["Ga", 0.3333, 0.6667, 0.4857], ["Ga", 0.3333, 0.1667, 0.4857], ["Ga", 0.5, 0.5, 0.4857], ["Ga", 0.6667, 0.8333, 0.4857], ["Ga", 0.5, 0.0, 0.4857], ["Ga", 0.6667, 0.3333, 0.4857], ["Ga", 0.8333, 0.6667, 0.4857], ["Ga", 0.8333, 0.1667, 0.4857], ["N", 0.1667, 0.6667, 0.4721], ["N", 0.3333, 1.0, 0.4721], ["N", 0.1667, 0.1667, 0.4721], ["N", 0.3333, 0.5, 0.4721], ["N", 0.5, 0.8333, 0.4721], ["N", 0.5, 0.3333, 0.4721], ["N", 0.6667, 0.6667, 0.4721], ["N", 0.8333, 1.0, 0.4721], ["N", 0.6667, 0.1667, 0.4721], ["N", 0.8333, 0.5, 0.4721], ["N", 0.0, 0.8333, 0.4721], ["N", 1.0, 0.3333, 0.4721], ["Ga", 0.1667, 0.6667, 0.4305], ["Ga", 0.3333, 1.0, 0.4305], ["Ga", 0.1667, 0.1667, 0.4305], ["Ga", 0.3333, 0.5, 0.4305], ["Ga", 0.5, 0.8333, 0.4305], ["Ga", 0.5, 0.3333, 0.4305], ["Ga", 0.6667, 0.6667, 0.4305], ["Ga", 0.8333, 1.0, 0.4305], ["Ga", 0.6667, 0.1667, 0.4305], ["Ga", 0.8333, 0.5, 0.4305], ["Ga", 0.0, 0.8333, 0.4305], ["Ga", 1.0, 0.3333, 0.4305], ["N", 0.0, 0.5, 0.4169], ["N", 0.1667, 0.8333, 0.4169], ["N", 0.0, 0.0, 0.4169], ["N", 0.1667, 0.3333, 0.4169], ["N", 0.3333, 0.6667, 0.4169], ["N", 0.3333, 0.1667, 0.4169], ["N", 0.5, 0.5, 0.4169], ["N", 0.6667, 0.8333, 0.4169], ["N", 0.5, 0.0, 0.4169], ["N", 0.6667, 0.3333, 0.4169], ["N", 0.8333, 0.6667, 0.4169], ["N", 0.8333, 0.1667, 0.4169], ["Ga", 0.0, 0.5, 0.3753], ["Ga", 0.1667, 0.8333, 0.3753], ["Ga", 0.0, 0.0, 0.3753], ["Ga", 0.1667, 0.3333, 0.3753], ["Ga", 0.3333, 0.6667, 0.3753], ["Ga", 0.3333, 0.1667, 0.3753], ["Ga", 0.5, 0.5, 0.3753], ["Ga", 0.6667, 0.8333, 0.3753], ["Ga", 0.5, 0.0, 0.3753], ["Ga", 0.6667, 0.3333, 0.3753], ["Ga", 0.8333, 0.6667, 0.3753], ["Ga", 0.8333, 0.1667, 0.3753], ["N", 0.1667, 0.6667, 0.3617], ["N", 0.3333, 1.0, 0.3617], ["N", 0.1667, 0.1667, 0.3617], ["N", 0.3333, 0.5, 0.3617], ["N", 0.5, 0.8333, 0.3617], ["N", 0.5, 0.3333, 0.3617], ["N", 0.6667, 0.6667, 0.3617], ["N", 0.8333, 1.0, 0.3617], ["N", 0.6667, 0.1667, 0.3617], ["N", 0.8333, 0.5, 0.3617], ["N", 0.0, 0.8333, 0.3617], ["N", 1.0, 0.3333, 0.3617], ["H", 0.3333, 1.0, 0.3401], ["H", 0.1667, 0.1667, 0.3401], ["H", 0.3333, 0.5, 0.3401], ["H", 0.5, 0.8333, 0.3401], ["H", 0.6667, 0.6667, 0.3401], ["H", 0.6667, 0.1667, 0.3401], ["H", 0.8333, 0.5, 0.3401], ["H", 0.0, 0.8333, 0.3401], ["H", 1.0, 0.3333, 0.3401], ["Ga", 0.0028, 0.4938, 0.9946], ["Ga", 0.1624, 0.8268, 0.9985], ["Ga", 0.0004, 0.9977, 0.0021], ["Ga", 0.1634, 0.3249, 0.9977], ["Ga", 0.3324, 0.6636, 0.0004], ["Ga", 0.3331, 0.1654, 0.0014], ["Ga", 0.5011, 0.4973, 0.0001], ["Ga", 0.6664, 0.8313, 0.0006], ["Ga", 0.4931, 0.9935, 0.9996], ["Ga", 0.6662, 0.3334, 0.9988], ["Ga", 0.832, 0.6614, 0.0097], ["Ga", 0.8385, 0.1608, 0.9983], ["N", 0.1632, 0.6612, 0.0125], ["N", 0.3285, 0.9956, 0.0133], ["N", 0.1673, 0.1645, 0.0143], ["N", 0.3316, 0.494, 0.0125], ["N", 0.4998, 0.8312, 0.0142], ["N", 0.5013, 0.3308, 0.0144], ["N", 0.6654, 0.6647, 0.0146], ["N", 0.832, 0.9948, 0.0144], ["N", 0.6667, 0.1632, 0.011], ["N", 0.8368, 0.4955, 0.0128], ["N", 0.9991, 0.8299, 0.0151], ["N", 0.0006, 0.3303, 0.0127], ["Ga", 0.1654, 0.6652, 0.054], ["Ga", 0.3327, 0.9993, 0.0548], ["Ga", 0.1674, 0.1679, 0.0553], ["Ga", 0.332, 0.4985, 0.0543], ["Ga", 0.4995, 0.8332, 0.0552], ["Ga", 0.5003, 0.333, 0.0553], ["Ga", 0.6642, 0.6667, 0.0564], ["Ga", 0.8329, 1.0, 0.0553], ["Ga", 0.6669, 0.1657, 0.0538], ["Ga", 0.8346, 0.4961, 0.0554], ["Ga", 0.0025, 0.8353, 0.0564], ["Ga", 0.0006, 0.3334, 0.0539], ["N", 0.0, 0.5, 0.0688], ["N", 0.1667, 0.8333, 0.0688], ["N", 0.0, 0.0, 0.0688], ["N", 0.1667, 0.3333, 0.0688], ["N", 0.3333, 0.6667, 0.0688], ["N", 0.3333, 0.1667, 0.0688], ["N", 0.5, 0.5, 0.0688], ["N", 0.6667, 0.8333, 0.0688], ["N", 0.5, 0.0, 0.0688], ["N", 0.6667, 0.3333, 0.0688], ["N", 0.8333, 0.6667, 0.0688], ["N", 0.8333, 0.1667, 0.0688], ["Ga", 0.0, 0.5, 0.1103], ["Ga", 0.1667, 0.8333, 0.1103], ["Ga", 0.0, 0.0, 0.1103], ["Ga", 0.1667, 0.3333, 0.1103], ["Ga", 0.3333, 0.6667, 0.1103], ["Ga", 0.3333, 0.1667, 0.1103], ["Ga", 0.5, 0.5, 0.1103], ["Ga", 0.6667, 0.8333, 0.1103], ["Ga", 0.5, 0.0, 0.1103], ["Ga", 0.6667, 0.3333, 0.1103], ["Ga", 0.8333, 0.6667, 0.1103], ["Ga", 0.8333, 0.1667, 0.1103], ["N", 0.1667, 0.6667, 0.1239], ["N", 0.3333, 1.0, 0.1239], ["N", 0.1667, 0.1667, 0.1239], ["N", 0.3333, 0.5, 0.1239], ["N", 0.5, 0.8333, 0.1239], ["N", 0.5, 0.3333, 0.1239], ["N", 0.6667, 0.6667, 0.1239], ["N", 0.8333, 1.0, 0.1239], ["N", 0.6667, 0.1667, 0.1239], ["N", 0.8333, 0.5, 0.1239], ["N", 0.0, 0.8333, 0.1239], ["N", 1.0, 0.3333, 0.1239], ["Ga", 0.1667, 0.6667, 0.1655], ["Ga", 0.3333, 1.0, 0.1655], ["Ga", 0.1667, 0.1667, 0.1655], ["Ga", 0.3333, 0.5, 0.1655], ["Ga", 0.5, 0.8333, 0.1655], ["Ga", 0.5, 0.3333, 0.1655], ["Ga", 0.6667, 0.6667, 0.1655], ["Ga", 0.8333, 1.0, 0.1655], ["Ga", 0.6667, 0.1667, 0.1655], ["Ga", 0.8333, 0.5, 0.1655], ["Ga", 0.0, 0.8333, 0.1655], ["Ga", 1.0, 0.3333, 0.1655], ["N", 0.0, 0.5, 0.1791], ["N", 0.1667, 0.8333, 0.1791], ["N", 0.0, 0.0, 0.1791], ["N", 0.1667, 0.3333, 0.1791], ["N", 0.3333, 0.6667, 0.1791], ["N", 0.3333, 0.1667, 0.1791], ["N", 0.5, 0.5, 0.1791], ["N", 0.6667, 0.8333, 0.1791], ["N", 0.5, 0.0, 0.1791], ["N", 0.6667, 0.3333, 0.1791], ["N", 0.8333, 0.6667, 0.1791], ["N", 0.8333, 0.1667, 0.1791], ["Ga", 0.0, 0.5, 0.2207], ["Ga", 0.1667, 0.8333, 0.2207], ["Ga", 0.0, 0.0, 0.2207], ["Ga", 0.1667, 0.3333, 0.2207], ["Ga", 0.3333, 0.6667, 0.2207], ["Ga", 0.3333, 0.1667, 0.2207], ["Ga", 0.5, 0.5, 0.2207], ["Ga", 0.6667, 0.8333, 0.2207], ["Ga", 0.5, 0.0, 0.2207], ["Ga", 0.6667, 0.3333, 0.2207], ["Ga", 0.8333, 0.6667, 0.2207], ["Ga", 0.8333, 0.1667, 0.2207], ["N", 0.1667, 0.6667, 0.2343], ["N", 0.3333, 1.0, 0.2343], ["N", 0.1667, 0.1667, 0.2343], ["N", 0.3333, 0.5, 0.2343], ["N", 0.5, 0.8333, 0.2343], ["N", 0.5, 0.3333, 0.2343], ["N", 0.6667, 0.6667, 0.2343], ["N", 0.8333, 1.0, 0.2343], ["N", 0.6667, 0.1667, 0.2343], ["N", 0.8333, 0.5, 0.2343], ["N", 0.0, 0.8333, 0.2343], ["N", 1.0, 0.3333, 0.2343], ["H", 0.3333, 1.0, 0.2559], ["H", 0.1667, 0.1667, 0.2559], ["H", 0.3333, 0.5, 0.2559], ["H", 0.5, 0.8333, 0.2559], ["H", 0.6667, 0.6667, 0.2559], ["H", 0.6667, 0.1667, 0.2559], ["H", 0.8333, 0.5, 0.2559], ["H", 0.0, 0.8333, 0.2559], ["H", 1.0, 0.3333, 0.2559], ["O", 0.9069, 0.3623, 0.7476], ["O", 0.3727, 0.284, 0.7917], ["O", 0.1944, 0.8804, 0.6353], ["La", 0.3302, 0.3278, 0.6706], ["O", 0.1281, 0.5853, 0.6951], ["O", 0.3488, 0.0375, 0.7439], ["O", 0.4692, 0.7876, 0.7315], ["O", 0.0053, 0.9886, 0.9638], ["O", 0.7438, 0.4684, 0.7448], ["O", 0.1848, 0.0381, 0.829], ["Ta", 0.1771, 0.658, 0.7973], ["La", 0.6616, 0.2816, 0.6497], ["O", 0.7715, 0.2858, 0.6889], ["O", 0.174, 0.8204, 0.784], ["La", 0.9781, 0.3226, 0.8522], ["O", 0.6479, 0.8099, 0.9615], ["La", 0.6516, 0.0391, 0.8119], ["La", 0.5023, 0.8074, 0.6709], ["O", 0.6949, 0.5, 0.6762], ["O", 0.1962, 0.7167, 0.8375], ["O", 0.3661, 0.9119, 0.6878], ["O", 0.3095, 0.3145, 0.7232], ["La", 0.3703, 0.658, 0.8552], ["O", 0.9787, 0.2406, 0.9087], ["Ta", 0.3218, 0.0164, 0.6603], ["La", 0.9037, 0.1312, 0.6685], ["O", 0.3972, 0.4574, 0.8373], ["O", 0.7091, 0.4687, 0.7974], ["O", 0.4118, 0.3885, 0.912], ["La", 0.7725, 0.2479, 0.9297], ["O", 0.4309, 0.7306, 0.9088], ["O", 0.5457, 0.9719, 0.8611], ["La", 0.9843, 0.029, 0.8094], ["O", 0.178, 0.4854, 0.8803], ["O", 0.1856, 0.4942, 0.8151], ["Ta", 0.2597, 0.3693, 0.8041], ["O", 0.1343, 0.25, 0.8355], ["O", 0.2032, 0.0563, 0.6826], ["O", 0.2391, 0.625, 0.7607], ["La", 0.7179, 0.9298, 0.8801], ["O", 0.5256, 0.1433, 0.8286], ["La", 0.9139, 0.7767, 0.9381], ["O", 0.4935, 0.0221, 0.637], ["Ta", 0.5422, 0.1495, 0.869], ["O", 0.624, 0.1895, 0.7708], ["Ta", 0.7921, 0.3636, 0.778], ["O", 0.3653, 0.1826, 0.6342], ["La", 0.234, 0.7904, 0.7284], ["O", 0.9826, 0.5497, 0.7914], ["O", 0.8356, 0.281, 0.8094], ["Ta", 0.4904, 0.3324, 0.94], ["O", 0.6803, 0.9985, 0.6973], ["O", 0.9976, 0.4695, 0.9561], ["La", 0.8959, 0.7034, 0.7741], ["O", 0.6465, 0.7883, 0.6347], ["O", 0.123, 0.8187, 0.9609], ["La", 0.1179, 0.3726, 0.733], ["O", 0.1621, 0.1239, 0.914], ["O", 0.0194, 0.4965, 0.6381], ["O", 0.5281, 0.2103, 0.9152], ["O", 0.1513, 0.2942, 0.9588], ["O", 0.4844, 0.1891, 0.682], ["La", 0.2969, 0.2475, 0.8701], ["La", 0.5811, 0.1197, 0.7182], ["La", 0.7677, 0.8998, 0.73], ["O", 0.3398, 0.0416, 0.8785], ["O", 0.1041, 0.3402, 0.6838], ["O", 0.9573, 0.9334, 0.7647], ["O", 0.6529, 0.9066, 0.7741], ["O", 0.4513, 0.9527, 0.9611], ["O", 0.669, 0.3532, 0.9597], ["O", 0.0072, 0.7423, 0.7289], ["La", 0.8834, 0.5192, 0.7047], ["O", 0.9001, 0.7807, 0.8252], ["La", 0.0958, 0.8371, 0.854], ["O", 0.7424, 0.2425, 0.8784], ["La", 0.1987, 0.4903, 0.9284], ["O", 0.6972, 0.7487, 0.688], ["O", 0.3455, 0.6707, 0.9617], ["La", 0.1503, 0.0684, 0.7305], ["O", 0.4121, 0.7741, 0.8015], ["Ta", 0.5122, 0.8344, 0.9417], ["O", 0.7991, 0.1891, 0.6327], ["O", 0.5327, 0.4944, 0.9624], ["La", 0.3554, 0.0664, 0.7935], ["La", 0.2772, 0.9845, 0.927], ["O", 0.5278, 0.4984, 0.635], ["O", 0.1972, 0.3761, 0.635], ["La", 0.5145, 0.4251, 0.753], ["Ta", 0.0117, 0.1235, 0.9339], ["O", 0.627, 0.6727, 0.7582], ["O", 0.6111, 0.7182, 0.8577], ["O", 0.119, 0.2491, 0.7778], ["O", 0.3092, 0.6733, 0.636], ["O", 0.6348, 0.998, 0.9211], ["O", 0.9883, 0.048, 0.6356], ["O", 0.3825, 0.5177, 0.7769], ["O", 0.3527, 0.1825, 0.9617], ["O", 0.36, 0.5595, 0.6787], ["Ta", 0.4807, 0.7234, 0.7672], ["Ta", 0.689, 0.6459, 0.6554], ["O", 0.841, 0.068, 0.8415], ["O", 0.0561, 0.8101, 0.9039], ["O", 0.9738, 0.1102, 0.7183], ["O", 0.8466, 0.6906, 0.6341], ["Ta", 0.1778, 0.516, 0.661], ["La", 0.6376, 0.5389, 0.8379], ["O", 0.8802, 0.9456, 0.9159], ["O", 0.8605, 0.1411, 0.9604], ["O", 0.5377, 0.3251, 0.8634]]}, "definitions": "The barrier for holes is the channel's valence edge less the insulator's, and that for electrons is the insulator's conduction edge less the channel's. By our own rule, the glass's valence edge passes over one filled level for every 20 anions, which in oxides usually puts it 0.2 to 0.7 eV under the highest, and with nitrogen can put it further. Its conduction edge passes over up to as many empty levels that are spread over fewer than ten atoms.", "run_times": ["r²SCAN and HSE06 on the channel's crystal (4 atoms): 11 s on 16 vCPUs (Intel Xeon).", "melt, quench and vibrations of the glass with PET-MAD, 6 runs (95 atoms): 2,157 to 3,503 s each on 4 vCPUs (AMD EPYC).", "r²SCAN relaxation of the glass in the DFT code, 6 runs (95 atoms): 153 to 1,189 s each on 16 vCPUs (AMD EPYC, Intel Xeon).", "levels of the glass in the DFT code, once with HSE06 and twice with dielectric-dependent PBE0, 6 runs (95 atoms): 379 to 467 s each on 16 vCPUs (AMD EPYC, Intel Xeon).", "melt and quench of the insulator on the channel with PET-MAD, 10 runs (278 atoms): 1,157 to 1,548 s each on 16 vCPUs (AMD EPYC).", "r²SCAN relaxation of the stack in the DFT code, 10 runs (368 atoms): 582 to 1,525 s each on 16 vCPUs (Intel Xeon)."]}